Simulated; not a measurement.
{"formula": "FeAlTeO6", "space_group": "P-31c", "property": "orbital make-up of the electronic states", "method": {"name": "r²SCAN+U (U = 2.5 eV on Fe), with Löwdin's projections of the states", "program": "our DFT code", "known_error": "In our tests on eleven compounds of Cr to Ni, VASP's U, which acts on other orbitals than our DFT code's, gave the d states 1 to 9 points more of the valence edge, in one made the lowest empty state another band's, and moved the d states' centre up by up to 0.4 eV and the anion's p down by up to 0.6 in the five where those were compared, while another choice of orbitals often changes a share by 10 to 60% of itself."}, "notes": ["Our DFT code projects the states on free atoms' orbitals, made orthogonal by Löwdin's method, and our own script averages over energy, so counts and shares are approximate.", "A shell's centre is the mean energy of the middle 80% of its filled states, over all its element's atoms, and its marks are the means around their 10% and 90% points. Its count includes its share of the bonds, so a formally empty shell has one too.", "What a shell has below the lowest energy that is counted, as in the 2s bands of N, O and F, is left out, so its count can be short.", "Energies are from the valence-band top, and states are counted down to −12 eV, or −17 for Te 5s. A shell may have gaps between its marks, so its centre is a mean and needn't be a level. Weight in a distant band can pull a mark far out, and the centre too.", "The U lowers the filled states of the shell that it acts on and raises the empty ones, so these figures depend on its size.", "The shares of the highest filled and the lowest empty state are means over any states that are degenerate with them. Those within 0.3 eV can differ, since a flatter band nearby can outweigh that state.", "The rest of the states lies in shells that aren't named, such as most elements' outer s, or in no orbital, as between the atoms. Most metals' empty p shells aren't projected on, so their neighbours' counts and shares take in part of that weight.", "These states are calculated without spin–orbit coupling, which would split Te 5p.", "The remaining notes are on the crystal's structure and ground state.", "In our tests on oxides, the gap in r²SCAN with a U missed measured ones by 0.5 eV on average, and was about as often too wide as too narrow.", "r²SCAN+U can choose the wrong magnetic order, or give one to a crystal that really has none."], "values": {"filled_shells": {"Fe 3d": {"electrons_per_atom": 5.6, "centre_eV": -5.98, "lower_mark_eV": -7.2, "upper_mark_eV": -2.1}, "Al 3p": {"electrons_per_atom": 0.6, "centre_eV": -3.96, "lower_mark_eV": -6.2, "upper_mark_eV": -2.0}, "Te 5s": {"electrons_per_atom": 0.7, "centre_eV": -9.59, "lower_mark_eV": -9.8, "upper_mark_eV": -7.6}, "Te 5p": {"electrons_per_atom": 1.2, "centre_eV": -5.42, "lower_mark_eV": -6.8, "upper_mark_eV": -3.3}, "O 2p": {"electrons_per_atom": 5.1, "centre_eV": -2.68, "lower_mark_eV": -6.1, "upper_mark_eV": -0.5}}, "shares_within_0.3_eV_of_the_valence_band_top_percent": {"O 2p": 96, "Fe 3d": 3, "the rest": 1}, "shares_within_0.3_eV_of_the_conduction_band_bottom_percent": {"Fe 3d": 90, "O 2p": 8, "Te 5s": 1, "the rest": 1}, "shares_of_the_highest_filled_state_percent": {"O 2p": 97, "Fe 3d": 2, "the rest": 1}, "shares_of_the_lowest_empty_state_percent": {"Fe 3d": 87, "O 2p": 8, "Te 5s": 4, "the rest": 2}}, "structure": {"cell": {"a": 4.926, "c": 8.771}, "sites": [["Fe", "2b", 0, 0, 0], ["Al", "2c", "1/3", "2/3", 0.25], ["Te", "2d", "2/3", "1/3", 0.25], ["O", "12i", 0.0036, 0.3493, 0.1323]], "relaxed_in": "r²SCAN+U (U = 2.5 eV on Fe)", "starting_structure": "a calculated one from the Alexandria database"}, "ground_state": {"method": "r²SCAN+U", "program": "our DFT code", "energy_above_hull_meV_per_atom": 70, "magnetic_order": "antiferromagnetic"}, "run_times": {"this_property": ["Our DFT code, r²SCAN+U single point with density of states (18 atoms, 108 k-points, 1,183-point k-mesh for the density of states, spin-polarised): 36 s on 16 vCPUs (AMD EPYC)."]}}